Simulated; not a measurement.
{"formula": "LiFeN", "space_group": "Pnma", "property": "relaxed structure and formation energy", "method": {"name": "r²SCAN", "program": "dft", "known_error": "On compounds other than oxides and halides in our tests, it missed measured formation enthalpies by 0.06 eV per atom and volumes by 1.6% on average. Its competing phases and elements may have used any of our builds. Put on one zero, their energies agreed within 0.13 meV per atom in nine of ten, but about one magnetic run in fifty ended in another state."}, "notes": ["DFT took every step of the relaxation. No distortion of lower symmetry was looked for, except any that an order of spins or orbitals brings, so the crystal may be unstable against one.", "The hull is built from a list of measured and predicted phases of these elements, in the same method. Most of those were relaxed by a learned potential and then loosely by DFT, which in a few left the potential's cell as it was.", "In our tests the cohesive energies of 22 transition metals missed by 0.4 eV per atom on average, and a compound carries its elements' errors in proportion.", "The formation energy is relative to bcc Li, ferromagnetic bcc Fe and N₂ molecules.", "Its gap is called direct or indirect in the zone of the magnetic cell, which is twice as large as the crystal's primitive cell and folds its bands.", "r²SCAN can choose the wrong magnetic order, or give one to a crystal that really has none."], "caution": "Some of these results are doubtful; see the notes after them.", "structure": {"cell": {"a": 9.939, "b": 2.919, "c": 4.649}, "sites": [["Li", "4c", 0.0481, 0.25, 0.1914], ["Fe", "4c", 0.2128, 0.25, 0.7494], ["N", "4c", 0.3539, 0.25, 0.4596]], "relaxed_in": "r²SCAN", "before_relaxation": {"source": "a calculated one from the Materials Project", "space_group": "Pnma", "cell": {"a": 9.191, "b": 3.065, "c": 4.752}, "sites": [["Li", "4c", 0.0052, 0.25, 0.2141], ["Fe", "4c", 0.244, 0.25, 0.9261], ["N", "4c", 0.3492, 0.25, 0.5974]]}}, "values": {"formation_energy_eV_per_atom": -0.402, "energy_above_hull_meV_per_atom": 17, "cohesive_energy_eV_per_atom": 4.08, "band_gap_eV": 0.41, "gap_is_direct": false, "least_direct_gap_eV": 0.47, "density_g_per_cm3": 3.78, "volume_Å3_per_atom": 11.24, "magnetic_order": "antiferromagnetic", "kind_of_order_is_decided_in_this_method": true, "net_moment_μB_per_formula_unit": 0.0, "dimensions_of_bonding": 3, "is_polar": false, "nearest_neighbours_Å": {"Fe–N": 1.88, "Li–N": 2.05}, "neighbours": {"Li": "3 N (1 at 2.05 and 2 at 2.06 Å), 2 Li at 2.49 Å and 3 Fe (1 at 2.63 and 2 at 2.80 Å)", "Fe": "3 N (2 at 1.88 and 1 at 1.95 Å), 3 Li (1 at 2.63 and 2 at 2.80 Å) and 6 Fe (4 at 2.84 and 2 at 2.92 Å)", "N": "3 Fe (2 at 1.88 and 1 at 1.95 Å) and 3 Li (1 at 2.05 and 2 at 2.06 Å) [NFe₃Li₃ octahedron, angles 75 to 102°]"}, "lowest_mixture_of_other_formulas": [{"formula": "Li3FeN2", "space_group": "Ibam", "share_of_atoms": 0.667, "formation_energy_eV_per_atom": -0.563, "structure_is_from": "the Materials Project"}, {"formula": "FeN", "space_group": "F-43m", "share_of_atoms": 0.191, "formation_energy_eV_per_atom": -0.15, "structure_is_from": "the Materials Project"}, {"formula": "Fe8N", "space_group": "I4/mmm", "share_of_atoms": 0.143, "formation_energy_eV_per_atom": -0.06, "structure_is_from": "the Materials Project"}], "energy_above_that_mixture_meV_per_atom": 10}, "notes_on_the_results": {"notes": ["The crystal's relaxation moved far from the starting structure.", "Through its 3 N, Li shares edges with 2 Li and 1 Fe, and corners with 2 Li (Li–N–Li 90°) and 7 Fe. Through its 3 N, Fe shares an edge with 1 Li, and corners with 7 Li and 6 Fe (Fe–N–Fe 96 to 102°).", "Started from a learned potential's guess instead, DFT relaxes the crystal into another form, which isn't clearly lower.", "The crystal lies 17 meV per atom above another structure of this formula, one from Alexandria in space group Pmn2_1. That structure has a formation energy of −0.419 eV per atom and 10.6 Å³ per atom, and is listed with 6 atoms in its primitive cell. On its own mesh of k-points, that structure's gap is 0.5 eV in r²SCAN (a full calculation may find another magnetic order, and a gap that differs by about 1 eV).", "In its magnetic order, a distortion strains the crystal by up to 0.8% and shifts atoms by up to 0.03 Å, which is averaged out in the structure that is given.", "Without a U, the gap in r²SCAN of a compound with moments on an open d shell can be several times too narrow."]}, "run_times": {"relaxation_and_ground_state": ["r²SCAN single point, 37 runs (12 atoms): from 8 s (300 k-points, light settings) to 31 s (288 k-points, spin-polarised, light settings) on 4 vCPUs, summing to 11 min.", "r²SCAN single point, 51 runs (spin-polarised): from 6 s (12 atoms, 300 k-points, light settings) to 23 s (24 atoms, 336 k-points) on 16 vCPUs (AMD EPYC), summing to 9.7 min.", "r²SCAN relaxation, 24 runs: from 5 s (12 atoms, 324 k-points, 2 steps) to 62 s (24 atoms, 336 k-points, spin-polarised, 7 steps) on 16 vCPUs (AMD EPYC), summing to 10 min.", "r²SCAN single point with band energies, 3 runs (24 atoms, 144 k-points, spin-polarised): from 15 s (bands at 10 k-points) to 26 s (bands at 154 k-points) on 16 vCPUs (AMD EPYC), summing to 57 s.", "Together these used 6.3 vCPU-hours."]}}